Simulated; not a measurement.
{"formula": "Ba7Cl2F12", "space_group": "P-6", "property": "Raman spectrum", "method": {"name": "harmonic modes at Γ, from force constants, Born charges and Raman tensors by perturbation theory in r²SCAN, with Placzek's formula for a powder's areas at 532 nm and 300 K, off resonance", "program": "The DFT code, with our own scripts for the modes, their symmetries and their areas", "known_error": "In our tests on 40 insulators, half of 110 measured Raman lines were met within 1.4%, and nine in ten within 7%; the line of largest area was the one that is measured strongest in 8 of 10 crystals (whose spectra we took from memory), and no efficiency was set against a measured one."}, "notes": ["Strongest means of largest area. Widths aren't calculated, and a narrow line may stand taller.", "Only a few kinds of bond are examined in naming a mode's motion, so it may also stretch others.", "Stability away from Γ wasn't calculated.", "The remaining notes are on the crystal's structure and ground state.", "The gap of a halide in r²SCAN is typically 25 to 35% too narrow, by our tests."], "caution": "Some of these results are doubtful; see the notes after them.", "values": {"lines_allowed_by_symmetry": 32, "strongest_line_cm-1": 252, "strongest_line_percent_of_area": 18, "strongest_line_efficiency_1e-9_per_cm_per_sr": 11, "total_efficiency_1e-9_per_cm_per_sr": 62, "lines": [{"frequency_cm-1": 60, "symmetry": "E″", "area_percent_of_strongest": "<1", "kinetic_energy_and_motion": "Ba 91%"}, {"frequency_cm-1": 67, "symmetry": "A′", "area_percent_of_strongest": 4, "kinetic_energy_and_motion": "Ba 86%"}, {"frequency_cm-1": 73, "symmetry": "E″", "area_percent_of_strongest": 2, "kinetic_energy_and_motion": "Ba 87%"}, {"frequency_cm-1": 74, "symmetry": "E′", "area_percent_of_strongest": 2, "kinetic_energy_and_motion": "Ba 87%"}, {"frequency_cm-1": 80, "symmetry": "A′", "area_percent_of_strongest": "<1", "kinetic_energy_and_motion": "Ba 88%"}, {"frequency_cm-1": 87, "symmetry": "E′", "area_percent_of_strongest": 7, "kinetic_energy_and_motion": "Ba 87%"}, {"frequency_cm-1": 112, "symmetry": "E′", "area_percent_of_strongest": 19, "kinetic_energy_and_motion": "F 64%, Ba 25%; stretches Ba–F"}, {"frequency_cm-1": 125, "symmetry": "E′", "area_percent_of_strongest": 7, "kinetic_energy_and_motion": "Cl 68%, Ba 22%"}, {"frequency_cm-1": 126, "symmetry": "A′", "area_percent_of_strongest": 2, "kinetic_energy_and_motion": "Ba 91%"}, {"frequency_cm-1": 128, "symmetry": "E′", "area_percent_of_strongest": 13, "kinetic_energy_and_motion": "Cl 45%, Ba 38%, F 18%"}, {"frequency_cm-1": 132, "symmetry": "A′", "area_percent_of_strongest": 1, "kinetic_energy_and_motion": "Ba 86%"}, {"frequency_cm-1": 134, "symmetry": "E′", "area_percent_of_strongest": 15, "kinetic_energy_and_motion": "Ba 66%, Cl 20%"}, {"frequency_cm-1": 143, "symmetry": "E″", "area_percent_of_strongest": 25, "kinetic_energy_and_motion": "F 94%; stretches Ba–F"}, {"frequency_cm-1": 151, "symmetry": "E′", "area_percent_of_strongest": 5, "kinetic_energy_and_motion": "Ba 54%, Cl 23%, F 23%"}, {"frequency_cm-1": 165, "symmetry": "A′", "area_percent_of_strongest": 8, "kinetic_energy_and_motion": "F 96%; stretches Ba–F"}, {"frequency_cm-1": 188, "symmetry": "A′", "area_percent_of_strongest": 18, "kinetic_energy_and_motion": "F 90%; stretches Ba–F"}, {"frequency_cm-1": 193, "symmetry": "E′", "area_percent_of_strongest": 14, "kinetic_energy_and_motion": "F 90%; stretches Ba–F"}, {"frequency_cm-1": 195, "symmetry": "E″", "area_percent_of_strongest": 20, "kinetic_energy_and_motion": "F 95%; stretches Ba–F"}, {"frequency_cm-1": 201, "symmetry": "A′", "area_percent_of_strongest": 2, "kinetic_energy_and_motion": "F 89%; stretches Ba–F"}, {"frequency_cm-1": 213, "symmetry": "E′", "area_percent_of_strongest": 43, "kinetic_energy_and_motion": "F 90%; stretches Ba–F"}, {"frequency_cm-1": 221, "symmetry": "E′", "area_percent_of_strongest": 23, "kinetic_energy_and_motion": "F 89%; stretches Ba–F"}, {"frequency_cm-1": 222, "symmetry": "A′", "area_percent_of_strongest": 57, "kinetic_energy_and_motion": "F 94%; stretches Ba–F"}, {"frequency_cm-1": 229, "symmetry": "E″", "area_percent_of_strongest": 7, "kinetic_energy_and_motion": "F 93%; stretches Ba–F"}, {"frequency_cm-1": 235, "symmetry": "A′", "area_percent_of_strongest": 3, "kinetic_energy_and_motion": "F 97%; stretches Ba–F"}, {"frequency_cm-1": 245, "symmetry": "A′", "area_percent_of_strongest": 30, "kinetic_energy_and_motion": "F 98%; stretches Ba–F"}, {"frequency_cm-1": 250, "symmetry": "E′", "area_percent_of_strongest": 29, "kinetic_energy_and_motion": "F 93%; stretches Ba–F"}, {"frequency_cm-1": 252, "symmetry": "E″", "area_percent_of_strongest": 100, "kinetic_energy_and_motion": "F 97%; stretches Ba–F"}, {"frequency_cm-1": 259, "symmetry": "E′", "area_percent_of_strongest": 66, "kinetic_energy_and_motion": "F 96%; stretches Ba–F"}, {"frequency_cm-1": 298, "symmetry": "E′", "area_percent_of_strongest": 10, "kinetic_energy_and_motion": "F 90%; stretches Ba–F"}, {"frequency_cm-1": 312, "symmetry": "A′", "area_percent_of_strongest": "<1", "kinetic_energy_and_motion": "F 94%; stretches Ba–F"}, {"frequency_cm-1": 319, "symmetry": "E′", "area_percent_of_strongest": 3, "kinetic_energy_and_motion": "F 90%; stretches Ba–F"}, {"frequency_cm-1": 340, "symmetry": "A′", "area_percent_of_strongest": 5, "kinetic_energy_and_motion": "F 95%; stretches Ba–F"}], "optical_modes_by_where_symmetry_allows_them": {"Raman": "12A′ + 6E″", "infrared": "8A″", "Raman and infrared": "14E′"}, "mean_electronic_permittivity": 2.57}, "structure": {"cell": {"a": 10.638, "c": 4.166}, "sites": [["Ba", "1a", 0, 0, 0], ["Ba", "3j", 0.409, 0.1095, 0], ["Ba", "3k", 0.1128, 0.7112, 0.5], ["Cl", "1c", "1/3", "2/3", 0], ["Cl", "1f", "2/3", "1/3", 0.5], ["F", "3j", 0.1217, 0.2767, 0], ["F", "3j", 0.4314, 0.3688, 0], ["F", "3k", 0.0494, 0.4358, 0.5], ["F", "3k", 0.2159, 0.1179, 0.5]], "relaxed_in": "r²SCAN", "starting_structure": "a calculated one from the Materials Project"}, "ground_state": {"method": "r²SCAN", "program": "dft", "energy_above_hull_meV_per_atom": 2, "magnetic_order": "none"}, "notes_on_the_results": {"notes": ["The line at 259 cm⁻¹ is 66% as strong as the strongest, so the calculation's error could make them change places.", "For the three strongest lines, the sites with at least 15% of the kinetic energy are: F1 (49%) and F3 (44%) in the E″ line at 252 cm⁻¹; F2 (30%), F1 (29%) and F3 (22%) in the E′ line at 259 cm⁻¹; F2 (59%) and F3 (22%) in the A′ line at 222 cm⁻¹. An element's sites are numbered in the structure's order.", "Polar modes are given at their transverse frequencies, with only the Raman area that is scattered within about 15 cm⁻¹ of those. Their longitudinal and oblique waves scatter at other frequencies, up to 355 cm⁻¹, and are left out of the lines, the total and the shares."]}, "run_times": {"this_property": ["r²SCAN DFPT Γ-point phonons, permittivity and Born charges with their ground state (21 atoms, 54 k-points, further k-points of its own for the field's response): 71 s on 16 vCPUs (AMD EPYC).", "r²SCAN DFPT Raman tensors and χ⁽²⁾ with their ground state (21 atoms, 16 k-points, 20-point k-mesh for the density and further k-points of its own for the field's response): 79 s on 16 vCPUs (AMD EPYC).", "Together these used 40 vCPU-minutes."]}}